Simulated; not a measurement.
{"formula": "K2Mn(SO4)2·2H2O", "space_group": "P-1", "property": "lattice thermal conductivity", "of": {"temperature_K": 300}, "method": {"name": "the phonons' Boltzmann equation with three-phonon, four-phonon and isotope scattering but none by spins, and wave-like tunnelling between branches, on forces from r²SCAN+U", "program": "The DFT code, phono3py 4.13 and FourPhonon 1.3, with our own scripts for the force constants", "known_error": "In our tests near 300 K, some in PBEsol, crystals that were too anharmonic for this method or had imaginary modes came out at 0.3 to 4 times the measured value."}, "notes": ["The forces are those of the antiferromagnetic state that was calculated, at 0 K. Heat that the spins carry is left out, and so is their scattering of phonons. That scattering would lower the lattice's part, above all where the spins are disordered. In our test at 300 K, MnF₂, MnO and MnTe, and NiO and Fe₂O₃ with a U, came out at 0.7 to 1.4 times their measured conductivities, but Cr₂O₃ at 3.4 times.", "An element's sites are numbered in the order in which the structure lists them.", "Wavevectors q are in the reciprocal axes of the conventional cell.", "The remaining notes are on the crystal's structure and ground state.", "In our tests on oxides of divalent Mn or Ni, the gap in r²SCAN with a U was mostly too narrow, by up to 1.8 eV.", "r²SCAN+U can choose the wrong magnetic order, or give one to a crystal that really has none."], "caution": "Some of these results are doubtful; see the notes after them.", "structure": {"cell": {"a": 6.543, "b": 7.312, "c": 10.693, "alpha": 72.76, "beta": 74.07, "gamma": 69.93}, "sites": [["K", "2i", 0.2102, 0.249, 0.0994], ["K", "2i", 0.2635, 0.733, 0.43], ["Mn", "2i", 0.2465, 0.0321, 0.7496], ["H", "2i", 0.1616, 0.4315, 0.7173], ["H", "2i", 0.2638, 0.6563, 0.8612], ["H", "2i", 0.3694, 0.6769, 0.7082], ["H", "2i", 0.3659, 0.3355, 0.7923], ["S", "2i", 0.2559, 0.7748, 0.075], ["S", "2i", 0.2679, 0.2274, 0.4138], ["O", "2i", 0.0746, 0.3693, 0.36], ["O", "2i", 0.1113, 0.8752, 0.1846], ["O", "2i", 0.142, 0.6585, 0.0417], ["O", "2i", 0.1903, 0.1068, 0.5468], ["O", "2i", 0.235, 0.7271, 0.7721], ["O", "2i", 0.2931, 0.3187, 0.729], ["O", "2i", 0.3087, 0.9327, 0.9558], ["O", "2i", 0.3929, 0.087, 0.323], ["O", "2i", 0.4165, 0.3324, 0.4255], ["O", "2i", 0.4646, 0.6446, 0.1184]], "relaxed_in": "r²SCAN+U (U = 1.7 eV on Mn)", "starting_structure": "a measured one from the Crystallography Open Database"}, "values": {"conductivity_W_per_m_K": null}, "ground_state": {"method": "r²SCAN+U", "program": "dft", "energy_above_hull_meV_per_atom": 0, "magnetic_order": "antiferromagnetic"}, "notes_on_the_results": {"notes": ["The conductivity isn't settled, since the calculation gives its phonons a mean width of 12.9% of their frequencies, which is too wide for the method, whose limit is 8%. That width may be the method's error, since the crystal has stiff bonds, with phonons up to 3624 cm⁻¹, and where such bonds swing, as in a molecular ion, this method can overstate four-phonon scattering. Without four-phonon scattering, whose calculated rates are unsure once they are so high, the mean width would be 4.0%. The fitted force constants give no imaginary phonon.", "The solution itself came to 1.04 W/(m K), as a mean over directions. That and the figures below may be far off, and count as no values. In our tests, crystals that were too anharmonic mostly came out at 0.4 to 0.9 times their measured conductivities, but CuI at 4 times. The force constants were fitted to the forces in 142 randomly displaced supercells, with Born charges found by perturbation theory with PBEsol+U, on the crystal as relaxed in that, with a U of 3.9 eV on Mn.", "By direction, the solution came to 1.05 W/(m K) along a, 0.76 along b and 1.20 along c, and its principal values are 0.75, 1.10 and 1.27. The lowest lies 8° from b.", "The heat capacity is 2.15 MJ/(m³ K). In displacements as large as classical thermal motion's, the cubic forces are 16% of the harmonic ones. The strongest bonds set that figure, which says little of a loosely held atom. Over all the modes, most of which carry little heat, the phonons' widths are on average 12.9% of their frequencies, and would be 4.0% without four-phonon scattering. Four-phonon collisions make 42% of the scattering of those that carry the heat.", "Half of the heat is carried by phonons below 44 cm⁻¹, and nine tenths below 126, in a spectrum that reaches 3624 and whose widest gap runs from 1620 to 3312. Half is carried by free paths of over 5.2 nm, in modes that hold 0.62% of the heat capacity. Half is carried by phonons that are faster than 2.4 km/s, and half by those that live longer than 2.1 ps. These medians follow whichever modes still carry the heat, so more scattering can raise them.", "By frequency, in steps of 20 cm⁻¹ from zero, the shares of the heat are 5, 38, 26, 9, 7, 4, 2, 2, 1 and 1%, with 5% above 200. By branch, counted from the lowest at each wavevector, the first 6 carry 23, 28, 15, 9, 1 and 2%, and the other 108 together 22%.", "These are the 8 modes with the largest shares of the heat on this mesh of 105 wavevectors, each with its number of equivalent wavevectors, its frequency, speed and lifetime, and their joint share: branch 4 at q = (0, 0, 1/3), ×2, 59 cm⁻¹, 4.6 km/s, 2.1 ps, 4.4%; branch 3 at q = (1/7, 0, 0), ×2, 40 cm⁻¹, 5.0 km/s, 2.7 ps, 4.2%; branch 3 at q = (1/7, 1/5, 0), ×2, 42 cm⁻¹, 3.5 km/s, 3.7 ps, 3.5%; branch 3 at q = (0, 1/5, 0), ×2, 44 cm⁻¹, 4.0 km/s, 2.6 ps, 3.4%; branch 2 at q = (1/7, 0, 0), ×2, 23 cm⁻¹, 3.1 km/s, 5.8 ps, 3.4%; branch 2 at q = (0, 0, 1/3), ×2, 35 cm⁻¹, 3.1 km/s, 3.4 ps, 3.0%; branch 1 at q = (1/7, 1/5, 0), ×2, 25 cm⁻¹, 2.4 km/s, 6.7 ps, 3.0%; branch 1 at q = (1/7, 0, 0), ×2, 17 cm⁻¹, 2.4 km/s, 8.7 ps, 3.0%. The modes nearest Γ also stand for the longer waves that the mesh misses, so their shares, and those of the lowest frequencies, depend on the mesh. The four-phonon rates are sampled at random, so the lifetime and share of a mode that is scattered mostly that way can be far off.", "It would be 39% higher without four-phonon scattering, the same with one isotope of each element, and the same by relaxation times. Tunnelling between modes gives 62% of it, or 0.65 W/(m K), which is left out of the shares of the heat above. Our own correction for the longest sound waves, which phono3py's mesh samples poorly, gives 8% of the conductivity. In grains of 100 nm, whose walls scatter every phonon, it is 1.01 W/(m K), or 97% as much. That includes 0.65 W/(m K) of tunnelling, which was calculated again with the walls' scattering added to the modes' widths. Of the heat in those grains, tunnelling aside, half is carried below 44 cm⁻¹ and nine tenths below 134, and the lowest three branches carry 64%. With tunnelling, the conductivity within such a grain is 1.02 W/(m K) along a, 0.74 along b and 1.17 along c. Tunnelling isn't calculated again for the mean values without four-phonon scattering and with one isotope of each element, but is held at 0.65 W/(m K).", "By the fitted force constants, the lowest optical mode at Γ is 65 cm⁻¹, with 47% of its kinetic energy on O (15% on O1 and 11% on O9) and 44% on K (43% on K2); and the lowest mode of the waves that double the cell, at q = (0, 0, 1/2), is 33 cm⁻¹, moving the atoms mostly along b, with 44% of its kinetic energy on O, 24% on K (19% on K1), 17% on S (15% on S1) and 14% on Mn. Under 40 cm⁻¹ the fit can be off by tens of cm⁻¹, and can hide a weak instability. A mode can be low because its atoms are heavy, so these shares needn't show which atom is held most loosely.", "At 300 K its phonons are strongly damped. Heat then also shifts their frequencies, which is left out, and can change the value by a third or more. The widths and the four-phonon share may be too high, and the conductivity too low, since the crystal has stiff bonds, with phonons up to 3624 cm⁻¹, and where such bonds swing, as in a molecular ion, this method can overstate four-phonon scattering. Hydrogen's zero-point motion is large, and its effect on the force constants is left out. In our test, r²SCAN gave LiH 1.5 times its measured conductivity, and NaH 3 times a pressed pellet's.", "A separate calculation of its harmonic spectrum, by frozen waves, found no imaginary mode at its own wavevectors."]}, "run_times": {"this_property": ["Drawing of randomly displaced supercells: 6 s on 4 vCPUs (AMD EPYC).", "r²SCAN+U single point, 146 runs (spin-polarised): from 15 s (114 atoms, 4 k-points) to 2.3 min (190 atoms, 6 k-points) on 16 vCPUs, summing to 1.8 h.", "PBEsol+U single point, 2 runs (38 atoms, spin-polarised): 11 s (24 k-points) and 36 s (90 k-points) on 16 vCPUs (AMD EPYC).", "PBEsol+U relaxation (38 atoms, 24 k-points, spin-polarised, 7 steps): 25 s on 16 vCPUs (AMD EPYC).", "PBEsol+U single point with band energies, 2 runs (38 atoms, 90 k-points, spin-polarised): 79 s (bands at 37 k-points) and 2.5 min (bands at 114 k-points) on 16 vCPUs.", "PBEsol+U DFPT permittivity and Born charges with their ground state (38 atoms, 18 k-points, further k-points of its own for the field's response, spin-polarised): 1.7 min on 16 vCPUs (Intel Xeon).", "phono3py and FourPhonon, phonon Boltzmann transport with three-phonon scattering and randomly sampled four-phonon processes, after a fit of force constants to given forces (38 atoms, 105 three-phonon q-points): 47 min on 32 vCPUs (Intel Xeon).", "Together these used 56 vCPU-hours."]}}